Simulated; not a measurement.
{"formula": "SiSeS", "space_group": "Ima2", "property": "dielectric response", "method": {"name": "r²SCAN perturbation theory for the field, and r²SCAN+rVV10 finite displacements for the vibrations, at 0 K", "program": "dft", "known_error": "In our tests against measurements, in r²SCAN, electronic permittivities of main-group and closed-shell compounds were typically 4% too high (65 crystals), and static ones under 20 were 4% off (85, mostly measured at room temperature)."}, "notes": ["The indices and the reflectance, at normal incidence, hold well below the gap and above the vibrations, and the polarisability is by Clausius and Mossotti's relation. A single permittivity is a mean over directions, and the single index and the reflectance follow from the mean electronic permittivity. The principal indices are listed lowest first, and the birefringence is their spread.", "Tensors have x along a and y in the plane of a and b, and a Born tensor is that of the atom at its site's listed position, with a row for each direction of the field.", "The listed frequencies are harmonic, at Γ and transverse, with each degenerate set given once. Stability away from Γ wasn't calculated.", "The static permittivity is for a cell that keeps its shape, so it leaves out any part from a piezoelectric strain.", "The remaining notes are on the crystal's structure and ground state.", "The gap in r²SCAN+rVV10 is typically 20 to 30% too narrow, by our tests."], "values": {"static_permittivity": 5.51, "electronic_permittivity": 4.32, "ionic_permittivity": 1.19, "refractive_index": 2.08, "principal_refractive_indices": [1.928, 1.971, 2.316], "birefringence": 0.388, "reflectance_below_the_gap": 0.123, "electronic_polarisability_Å3_per_formula_unit": 9.89, "static_permittivity_tensor": [[8.37, 0, 0], [0, 4.01, 0], [0, 0, 4.16]], "electronic_permittivity_tensor": [[5.36, 0, 0], [0, 3.72, 0], [0, 0, 3.89]], "born_charges_e": [{"site": "Si", "mean": 2.37, "tensor": [[4.26, 0.17, 0], [0.2, 1.4, 0], [0, 0, 1.44]]}, {"site": "Se", "mean": -1.05, "tensor": [[-1.94, 0, 0], [0, -0.63, -0.31], [0, -0.36, -0.57]]}, {"site": "S", "mean": -1.32, "tensor": [[-2.32, 0, 0], [0, -0.77, 0.31], [0, 0.42, -0.88]]}], "infrared_active_frequencies_cm-1": [59, 101, 145, 151, 164, 272, 321, 364, 451, 502, 533, 589], "permittivity_that_each_adds": [0.0, 0.0, 0.0, 0.02, 0.01, 0.0, 0.0, 0.34, 0.66, 0.06, 0.08, 0.01], "other_optical_frequencies_cm-1": [139, 276, 409], "highest_polar_longitudinal_frequency_cm-1": 592}, "structure": {"cell": {"a": 5.672, "b": 5.731, "c": 9.7}, "sites": [["Si", "4a", 0, 0, 0], ["Se", "4b", 0.25, 0.2289, 0.1238], ["S", "4b", 0.25, 0.6974, 0.383]], "relaxed_in": "r²SCAN+rVV10", "starting_structure": "a calculated one from the Open Quantum Materials Database"}, "ground_state": {"method": "r²SCAN+rVV10", "program": "dft", "energy_above_hull_meV_per_atom": 15, "magnetic_order": "none"}, "notes_on_the_results": {"notes": ["Of the 1.19 that the ions add to the mean permittivity, 0.66 comes from the vibration at 451 cm⁻¹ (kinetic energy 64% Si and 36% S) and 0.34 from that at 364 cm⁻¹ (81% Si and 17% Se). The polar vibrations' mean frequency, weighted by what each adds and taken over inverse squares, is 425 cm⁻¹. That leaves out those under 364 cm⁻¹, which together add only 0.04.", "The lowest optical vibration's kinetic energy is 68% Se and 30% S, and the highest one's 68% Si and 31% S."]}, "run_times": {"this_property": ["r²SCAN+rVV10 finite-difference Γ-point phonons with their ground state (6 atoms, 5×5×5 k-mesh): 29 s on 16 vCPUs (AMD EPYC).", "r²SCAN DFPT permittivity and Born charges with their ground state (6 atoms, 5×5×5 k-mesh, further k-points of its own for the field's response): 8 s on 16 vCPUs (AMD EPYC).", "Together these used 9.9 vCPU-minutes."]}}